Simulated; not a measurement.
{"series": "A molecule breaks one of a surface atom's bonds (the etchant: HF; the surface: Ge(111), with one H on each top Ge atom; the site: 1; the bond: to *Ge (a back bond); the atom's end groups: H₂Cl; the atom's bonds to the solid: 1; the added atom: Si)", "what_changes": "the proton's relay", "about": "These values are gathered from the members' own records, and the series may have further members that aren't given here. A pair of members is compared in the methods that have both. The methods disagree on it if two put it in opposite orders, each by more than any stated margin, and it's otherwise too close to tell if one is within that margin. Signs are counted likewise. A percentage is null where the mean size is within the margin. Agreement between methods doesn't show that they're right.", "quantities": [{"quantity": "the barrier from the lowest earlier minimum on the surface to the saddle, in eV", "methods_and_checks": ["Plane-wave PAW DFT on slabs in VASP 6.6.1, with no zero-point terms. A learned potential proposed the structures, r²SCAN+rVV10 converged them, and any other method is a single point on those. Where 17 saddles from the same search were set against experiments, mostly for small molecules on silicon and metals, r²SCAN+rVV10's energy from the gas was off by 0.38 eV on average (70% of their mean size), and too low in 16. Against seven measured activation energies of eliminations from silanes, halodisilanes and germanes in the gas, r²SCAN+rVV10 with zero-point terms was off by 0.18 eV on average (8%), and missed our mark on the changes between like reactions (0.28 eV off, or about 100% of their mean size). On those molecules ωB97M-V (7%) and CCSD(T) (5%) met our marks. The highest step of one atom's removal didn't predict the measured activation energies of eight whole etches of Si and SiO₂, and missed our mark. Three of those, all by halogens or their atoms, had a stage for which no path to a stable product was found, and the other five were off by 0.8 eV on average (about 80%). These checks, and any counts of repeated searches, are from calculations in our DFT code, another code. The quickest 26 of 28 steps that were searched afresh in both codes had the same sort of outcome, though in one a search found only a part of the path. Their r²SCAN+rVV10 barriers and other energies differed by a mean 0.018 eV (under 2%), and by at most 0.05 eV but for two reaction energies (0.13 and 0.28 eV), whose searches probably found different products. The other 2 weren't compared. RPBE has no dispersion term, so can put a state that dispersion binds, as it does a large adsorbed molecule, far too high. The methods' agreement is therefore also counted without it. A value “on a cluster” is a hybrid's on the slab, corrected to the named method on a cluster that is cut from it, and so isn't independent of that hybrid's."], "members": [{"member": "H₂O", "r²SCAN+rVV10": 0.87, "CCSD(T) on a cluster": 1.1, "HSE06-D3(BJ)": 1.03, "rev-vdW-DF2": 0.81, "RPBE": 0.98, "ωB97M-V on a cluster": 0.98}, {"member": "none", "r²SCAN+rVV10": 1.48, "CCSD(T) on a cluster": 1.81, "HSE06-D3(BJ)": 1.65, "rev-vdW-DF2": 1.44, "RPBE": 1.57, "ωB97M-V on a cluster": 1.68}], "agreement": {"margin": 0.03, "all methods but CCSD(T) on a cluster and RPBE and ωB97M-V on a cluster": {"on_each_member's_sign": {"agree": 2, "disagree": 0}, "on_each_pair's_order": {"agree": 1, "disagree": 0}}, "all methods": {"on_each_member's_sign": {"agree": 2, "disagree": 0}, "on_each_pair's_order": {"agree": 1, "disagree": 0}}, "HSE06-D3(BJ) against r²SCAN+rVV10": {"on_each_member's_sign": {"agree": 2, "disagree": 0}, "on_each_pair's_order": {"agree": 1, "disagree": 0}, "mean_difference": 0.165, "mean_absolute_difference_as_percent_of_the_mean_size": 14.0, "mean_absolute_difference_in_changes_between_members_as_percent_of_their_mean_size": 1.6}, "rev-vdW-DF2 against r²SCAN+rVV10": {"on_each_member's_sign": {"agree": 2, "disagree": 0}, "on_each_pair's_order": {"agree": 1, "disagree": 0}, "mean_difference": -0.05, "mean_absolute_difference_as_percent_of_the_mean_size": 4.3, "mean_absolute_difference_in_changes_between_members_as_percent_of_their_mean_size": 3.3}, "CCSD(T) on a cluster against r²SCAN+rVV10": {"on_each_member's_sign": {"agree": 2, "disagree": 0}, "on_each_pair's_order": {"agree": 1, "disagree": 0}, "mean_difference": 0.28, "mean_absolute_difference_as_percent_of_the_mean_size": 23.8, "mean_absolute_difference_in_changes_between_members_as_percent_of_their_mean_size": 16.4}, "RPBE against r²SCAN+rVV10": {"on_each_member's_sign": {"agree": 2, "disagree": 0}, "on_each_pair's_order": {"agree": 1, "disagree": 0}, "mean_difference": 0.1, "mean_absolute_difference_as_percent_of_the_mean_size": 8.5, "mean_absolute_difference_in_changes_between_members_as_percent_of_their_mean_size": 3.3}, "ωB97M-V on a cluster against r²SCAN+rVV10": {"on_each_member's_sign": {"agree": 2, "disagree": 0}, "on_each_pair's_order": {"agree": 1, "disagree": 0}, "mean_difference": 0.155, "mean_absolute_difference_as_percent_of_the_mean_size": 13.2, "mean_absolute_difference_in_changes_between_members_as_percent_of_their_mean_size": 14.8}}}, {"quantity": "the largest rise on the whole way from the reactants to the products, any desorption included, in eV", "methods_and_checks": ["Plane-wave PAW DFT on slabs in VASP 6.6.1, with no zero-point terms. A learned potential proposed the structures, r²SCAN+rVV10 converged them, and any other method is a single point on those. Where 17 saddles from the same search were set against experiments, mostly for small molecules on silicon and metals, r²SCAN+rVV10's energy from the gas was off by 0.38 eV on average (70% of their mean size), and too low in 16. Against seven measured activation energies of eliminations from silanes, halodisilanes and germanes in the gas, r²SCAN+rVV10 with zero-point terms was off by 0.18 eV on average (8%), and missed our mark on the changes between like reactions (0.28 eV off, or about 100% of their mean size). On those molecules ωB97M-V (7%) and CCSD(T) (5%) met our marks. The highest step of one atom's removal didn't predict the measured activation energies of eight whole etches of Si and SiO₂, and missed our mark. Three of those, all by halogens or their atoms, had a stage for which no path to a stable product was found, and the other five were off by 0.8 eV on average (about 80%). These checks, and any counts of repeated searches, are from calculations in our DFT code, another code. The quickest 26 of 28 steps that were searched afresh in both codes had the same sort of outcome, though in one a search found only a part of the path. Their r²SCAN+rVV10 barriers and other energies differed by a mean 0.018 eV (under 2%), and by at most 0.05 eV but for two reaction energies (0.13 and 0.28 eV), whose searches probably found different products. The other 2 weren't compared. RPBE has no dispersion term, so can put a state that dispersion binds, as it does a large adsorbed molecule, far too high. The methods' agreement is therefore also counted without it. A value “on a cluster” is a hybrid's on the slab, corrected to the named method on a cluster that is cut from it, and so isn't independent of that hybrid's."], "members": [{"member": "H₂O", "r²SCAN+rVV10": 0.87, "CCSD(T) on a cluster": 1.1, "HSE06-D3(BJ)": 1.03, "rev-vdW-DF2": 0.81, "RPBE": 0.98, "ωB97M-V on a cluster": 0.98}, {"member": "none", "r²SCAN+rVV10": 1.48, "CCSD(T) on a cluster": 1.81, "HSE06-D3(BJ)": 1.65, "rev-vdW-DF2": 1.44, "RPBE": 1.57, "ωB97M-V on a cluster": 1.68}], "agreement": {"margin": 0.03, "all methods but CCSD(T) on a cluster and RPBE and ωB97M-V on a cluster": {"on_each_member's_sign": {"agree": 2, "disagree": 0}, "on_each_pair's_order": {"agree": 1, "disagree": 0}}, "all methods": {"on_each_member's_sign": {"agree": 2, "disagree": 0}, "on_each_pair's_order": {"agree": 1, "disagree": 0}}, "HSE06-D3(BJ) against r²SCAN+rVV10": {"on_each_member's_sign": {"agree": 2, "disagree": 0}, "on_each_pair's_order": {"agree": 1, "disagree": 0}, "mean_difference": 0.165, "mean_absolute_difference_as_percent_of_the_mean_size": 14.0, "mean_absolute_difference_in_changes_between_members_as_percent_of_their_mean_size": 1.6}, "rev-vdW-DF2 against r²SCAN+rVV10": {"on_each_member's_sign": {"agree": 2, "disagree": 0}, "on_each_pair's_order": {"agree": 1, "disagree": 0}, "mean_difference": -0.05, "mean_absolute_difference_as_percent_of_the_mean_size": 4.3, "mean_absolute_difference_in_changes_between_members_as_percent_of_their_mean_size": 3.3}, "CCSD(T) on a cluster against r²SCAN+rVV10": {"on_each_member's_sign": {"agree": 2, "disagree": 0}, "on_each_pair's_order": {"agree": 1, "disagree": 0}, "mean_difference": 0.28, "mean_absolute_difference_as_percent_of_the_mean_size": 23.8, "mean_absolute_difference_in_changes_between_members_as_percent_of_their_mean_size": 16.4}, "RPBE against r²SCAN+rVV10": {"on_each_member's_sign": {"agree": 2, "disagree": 0}, "on_each_pair's_order": {"agree": 1, "disagree": 0}, "mean_difference": 0.1, "mean_absolute_difference_as_percent_of_the_mean_size": 8.5, "mean_absolute_difference_in_changes_between_members_as_percent_of_their_mean_size": 3.3}, "ωB97M-V on a cluster against r²SCAN+rVV10": {"on_each_member's_sign": {"agree": 2, "disagree": 0}, "on_each_pair's_order": {"agree": 1, "disagree": 0}, "mean_difference": 0.155, "mean_absolute_difference_as_percent_of_the_mean_size": 13.2, "mean_absolute_difference_in_changes_between_members_as_percent_of_their_mean_size": 14.8}}}, {"quantity": "the saddle's energy from the gas, in eV", "methods_and_checks": ["Plane-wave PAW DFT on slabs in VASP 6.6.1, with no zero-point terms. A learned potential proposed the structures, r²SCAN+rVV10 converged them, and any other method is a single point on those. Where 17 saddles from the same search were set against experiments, mostly for small molecules on silicon and metals, r²SCAN+rVV10's energy from the gas was off by 0.38 eV on average (70% of their mean size), and too low in 16. Against seven measured activation energies of eliminations from silanes, halodisilanes and germanes in the gas, r²SCAN+rVV10 with zero-point terms was off by 0.18 eV on average (8%), and missed our mark on the changes between like reactions (0.28 eV off, or about 100% of their mean size). On those molecules ωB97M-V (7%) and CCSD(T) (5%) met our marks. The highest step of one atom's removal didn't predict the measured activation energies of eight whole etches of Si and SiO₂, and missed our mark. Three of those, all by halogens or their atoms, had a stage for which no path to a stable product was found, and the other five were off by 0.8 eV on average (about 80%). These checks, and any counts of repeated searches, are from calculations in our DFT code, another code. The quickest 26 of 28 steps that were searched afresh in both codes had the same sort of outcome, though in one a search found only a part of the path. Their r²SCAN+rVV10 barriers and other energies differed by a mean 0.018 eV (under 2%), and by at most 0.05 eV but for two reaction energies (0.13 and 0.28 eV), whose searches probably found different products. The other 2 weren't compared. RPBE has no dispersion term, so can put a state that dispersion binds, as it does a large adsorbed molecule, far too high. The methods' agreement is therefore also counted without it. A value “on a cluster” is a hybrid's on the slab, corrected to the named method on a cluster that is cut from it, and so isn't independent of that hybrid's."], "members": [{"member": "H₂O", "r²SCAN+rVV10": 0.05, "CCSD(T) on a cluster": 0.43, "HSE06-D3(BJ)": 0.27, "rev-vdW-DF2": 0.06, "RPBE": 0.71, "ωB97M-V on a cluster": 0.28}, {"member": "none", "r²SCAN+rVV10": 1.23, "CCSD(T) on a cluster": 1.63, "HSE06-D3(BJ)": 1.43, "rev-vdW-DF2": 1.21, "RPBE": 1.52, "ωB97M-V on a cluster": 1.48}], "agreement": {"margin": 0.03, "all methods but CCSD(T) on a cluster and RPBE and ωB97M-V on a cluster": {"on_each_member's_sign": {"agree": 2, "disagree": 0}, "on_each_pair's_order": {"agree": 1, "disagree": 0}}, "all methods": {"on_each_member's_sign": {"agree": 2, "disagree": 0}, "on_each_pair's_order": {"agree": 1, "disagree": 0}}, "HSE06-D3(BJ) against r²SCAN+rVV10": {"on_each_member's_sign": {"agree": 2, "disagree": 0}, "on_each_pair's_order": {"agree": 1, "disagree": 0}, "mean_difference": 0.21, "mean_absolute_difference_as_percent_of_the_mean_size": 32.8, "mean_absolute_difference_in_changes_between_members_as_percent_of_their_mean_size": 1.7}, "rev-vdW-DF2 against r²SCAN+rVV10": {"on_each_member's_sign": {"agree": 2, "disagree": 0}, "on_each_pair's_order": {"agree": 1, "disagree": 0}, "mean_difference": -0.005, "mean_absolute_difference_as_percent_of_the_mean_size": 2.3, "mean_absolute_difference_in_changes_between_members_as_percent_of_their_mean_size": 2.5}, "CCSD(T) on a cluster against r²SCAN+rVV10": {"on_each_member's_sign": {"agree": 2, "disagree": 0}, "on_each_pair's_order": {"agree": 1, "disagree": 0}, "mean_difference": 0.39, "mean_absolute_difference_as_percent_of_the_mean_size": 60.9, "mean_absolute_difference_in_changes_between_members_as_percent_of_their_mean_size": 1.7}, "RPBE against r²SCAN+rVV10": {"on_each_member's_sign": {"agree": 2, "disagree": 0}, "on_each_pair's_order": {"agree": 1, "disagree": 0}, "mean_difference": 0.475, "mean_absolute_difference_as_percent_of_the_mean_size": 74.2, "mean_absolute_difference_in_changes_between_members_as_percent_of_their_mean_size": 31.4}, "ωB97M-V on a cluster against r²SCAN+rVV10": {"on_each_member's_sign": {"agree": 2, "disagree": 0}, "on_each_pair's_order": {"agree": 1, "disagree": 0}, "mean_difference": 0.24, "mean_absolute_difference_as_percent_of_the_mean_size": 37.5, "mean_absolute_difference_in_changes_between_members_as_percent_of_their_mean_size": 1.7}}}, {"quantity": "the adsorption energy, in eV", "methods_and_checks": ["Plane-wave PAW DFT on slabs in VASP 6.6.1, with no zero-point terms. A learned potential proposed the structures, r²SCAN+rVV10 converged them, and any other method is a single point on those. Where 17 saddles from the same search were set against experiments, mostly for small molecules on silicon and metals, r²SCAN+rVV10's energy from the gas was off by 0.38 eV on average (70% of their mean size), and too low in 16. Against seven measured activation energies of eliminations from silanes, halodisilanes and germanes in the gas, r²SCAN+rVV10 with zero-point terms was off by 0.18 eV on average (8%), and missed our mark on the changes between like reactions (0.28 eV off, or about 100% of their mean size). On those molecules ωB97M-V (7%) and CCSD(T) (5%) met our marks. The highest step of one atom's removal didn't predict the measured activation energies of eight whole etches of Si and SiO₂, and missed our mark. Three of those, all by halogens or their atoms, had a stage for which no path to a stable product was found, and the other five were off by 0.8 eV on average (about 80%). These checks, and any counts of repeated searches, are from calculations in our DFT code, another code. The quickest 26 of 28 steps that were searched afresh in both codes had the same sort of outcome, though in one a search found only a part of the path. Their r²SCAN+rVV10 barriers and other energies differed by a mean 0.018 eV (under 2%), and by at most 0.05 eV but for two reaction energies (0.13 and 0.28 eV), whose searches probably found different products. The other 2 weren't compared. RPBE has no dispersion term, so can put a state that dispersion binds, as it does a large adsorbed molecule, far too high. The methods' agreement is therefore also counted without it. A value “on a cluster” is a hybrid's on the slab, corrected to the named method on a cluster that is cut from it, and so isn't independent of that hybrid's."], "members": [{"member": "H₂O", "r²SCAN+rVV10": -0.82, "CCSD(T) on a cluster": -0.67, "HSE06-D3(BJ)": -0.76, "rev-vdW-DF2": -0.76, "RPBE": -0.27, "ωB97M-V on a cluster": -0.71}, {"member": "none", "r²SCAN+rVV10": -0.25, "CCSD(T) on a cluster": -0.18, "HSE06-D3(BJ)": -0.22, "rev-vdW-DF2": -0.23, "RPBE": -0.04, "ωB97M-V on a cluster": -0.2}], "agreement": {"margin": 0.03, "all methods but CCSD(T) on a cluster and RPBE and ωB97M-V on a cluster": {"on_each_member's_sign": {"agree": 2, "disagree": 0}, "on_each_pair's_order": {"agree": 1, "disagree": 0}}, "all methods": {"on_each_member's_sign": {"agree": 2, "disagree": 0}, "on_each_pair's_order": {"agree": 1, "disagree": 0}}, "HSE06-D3(BJ) against r²SCAN+rVV10": {"on_each_member's_sign": {"agree": 2, "disagree": 0}, "on_each_pair's_order": {"agree": 1, "disagree": 0}, "mean_difference": 0.045, "mean_absolute_difference_as_percent_of_the_mean_size": 8.4, "mean_absolute_difference_in_changes_between_members_as_percent_of_their_mean_size": 5.3}, "rev-vdW-DF2 against r²SCAN+rVV10": {"on_each_member's_sign": {"agree": 2, "disagree": 0}, "on_each_pair's_order": {"agree": 1, "disagree": 0}, "mean_difference": 0.04, "mean_absolute_difference_as_percent_of_the_mean_size": 7.5, "mean_absolute_difference_in_changes_between_members_as_percent_of_their_mean_size": 7.0}, "CCSD(T) on a cluster against r²SCAN+rVV10": {"on_each_member's_sign": {"agree": 2, "disagree": 0}, "on_each_pair's_order": {"agree": 1, "disagree": 0}, "mean_difference": 0.11, "mean_absolute_difference_as_percent_of_the_mean_size": 20.6, "mean_absolute_difference_in_changes_between_members_as_percent_of_their_mean_size": 14.0}, "RPBE against r²SCAN+rVV10": {"on_each_member's_sign": {"agree": 2, "disagree": 0}, "on_each_pair's_order": {"agree": 1, "disagree": 0}, "mean_difference": 0.38, "mean_absolute_difference_as_percent_of_the_mean_size": 71.0, "mean_absolute_difference_in_changes_between_members_as_percent_of_their_mean_size": 59.6}, "ωB97M-V on a cluster against r²SCAN+rVV10": {"on_each_member's_sign": {"agree": 2, "disagree": 0}, "on_each_pair's_order": {"agree": 1, "disagree": 0}, "mean_difference": 0.08, "mean_absolute_difference_as_percent_of_the_mean_size": 15.0, "mean_absolute_difference_in_changes_between_members_as_percent_of_their_mean_size": 10.5}}}, {"quantity": "the reaction energy, in eV", "methods_and_checks": ["Plane-wave PAW DFT on slabs in VASP 6.6.1, with no zero-point terms. A learned potential proposed the structures, r²SCAN+rVV10 converged them, and any other method is a single point on those. Where 17 saddles from the same search were set against experiments, mostly for small molecules on silicon and metals, r²SCAN+rVV10's energy from the gas was off by 0.38 eV on average (70% of their mean size), and too low in 16. Against seven measured activation energies of eliminations from silanes, halodisilanes and germanes in the gas, r²SCAN+rVV10 with zero-point terms was off by 0.18 eV on average (8%), and missed our mark on the changes between like reactions (0.28 eV off, or about 100% of their mean size). On those molecules ωB97M-V (7%) and CCSD(T) (5%) met our marks. The highest step of one atom's removal didn't predict the measured activation energies of eight whole etches of Si and SiO₂, and missed our mark. Three of those, all by halogens or their atoms, had a stage for which no path to a stable product was found, and the other five were off by 0.8 eV on average (about 80%). These checks, and any counts of repeated searches, are from calculations in our DFT code, another code. The quickest 26 of 28 steps that were searched afresh in both codes had the same sort of outcome, though in one a search found only a part of the path. Their r²SCAN+rVV10 barriers and other energies differed by a mean 0.018 eV (under 2%), and by at most 0.05 eV but for two reaction energies (0.13 and 0.28 eV), whose searches probably found different products. The other 2 weren't compared. RPBE has no dispersion term, so can put a state that dispersion binds, as it does a large adsorbed molecule, far too high. The methods' agreement is therefore also counted without it. A value “on a cluster” is a hybrid's on the slab, corrected to the named method on a cluster that is cut from it, and so isn't independent of that hybrid's. A relay comes back unchanged, so it can't change this energy. Any differences here only show which forms of the surface and the product each case's search found."], "members": [{"member": "H₂O", "r²SCAN+rVV10": -0.96, "CCSD(T) on a cluster": -0.88, "HSE06-D3(BJ)": -0.66, "rev-vdW-DF2": -0.82, "RPBE": -1.12, "ωB97M-V on a cluster": -0.89}, {"member": "none", "r²SCAN+rVV10": -0.96, "CCSD(T) on a cluster": -0.88, "HSE06-D3(BJ)": -0.66, "rev-vdW-DF2": -0.82, "RPBE": -1.12, "ωB97M-V on a cluster": -0.89}], "agreement": {"margin": 0.03, "all methods but CCSD(T) on a cluster and RPBE and ωB97M-V on a cluster": {"on_each_member's_sign": {"agree": 2, "disagree": 0}, "on_each_pair's_order": {"agree": 0, "disagree": 0, "too_close_to_tell": 1}}, "all methods": {"on_each_member's_sign": {"agree": 2, "disagree": 0}, "on_each_pair's_order": {"agree": 0, "disagree": 0, "too_close_to_tell": 1}}, "HSE06-D3(BJ) against r²SCAN+rVV10": {"on_each_member's_sign": {"agree": 2, "disagree": 0}, "on_each_pair's_order": {"agree": 0, "disagree": 0, "too_close_to_tell": 1}, "mean_difference": 0.3, "mean_absolute_difference_as_percent_of_the_mean_size": 31.2, "mean_absolute_difference_in_changes_between_members_as_percent_of_their_mean_size": null}, "rev-vdW-DF2 against r²SCAN+rVV10": {"on_each_member's_sign": {"agree": 2, "disagree": 0}, "on_each_pair's_order": {"agree": 0, "disagree": 0, "too_close_to_tell": 1}, "mean_difference": 0.14, "mean_absolute_difference_as_percent_of_the_mean_size": 14.6, "mean_absolute_difference_in_changes_between_members_as_percent_of_their_mean_size": null}, "CCSD(T) on a cluster against r²SCAN+rVV10": {"on_each_member's_sign": {"agree": 2, "disagree": 0}, "on_each_pair's_order": {"agree": 0, "disagree": 0, "too_close_to_tell": 1}, "mean_difference": 0.08, "mean_absolute_difference_as_percent_of_the_mean_size": 8.3, "mean_absolute_difference_in_changes_between_members_as_percent_of_their_mean_size": null}, "RPBE against r²SCAN+rVV10": {"on_each_member's_sign": {"agree": 2, "disagree": 0}, "on_each_pair's_order": {"agree": 0, "disagree": 0, "too_close_to_tell": 1}, "mean_difference": -0.16, "mean_absolute_difference_as_percent_of_the_mean_size": 16.7, "mean_absolute_difference_in_changes_between_members_as_percent_of_their_mean_size": null}, "ωB97M-V on a cluster against r²SCAN+rVV10": {"on_each_member's_sign": {"agree": 2, "disagree": 0}, "on_each_pair's_order": {"agree": 0, "disagree": 0, "too_close_to_tell": 1}, "mean_difference": 0.07, "mean_absolute_difference_as_percent_of_the_mean_size": 7.3, "mean_absolute_difference_in_changes_between_members_as_percent_of_their_mean_size": null}}}]}